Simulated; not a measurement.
{"formula": "Ca4RuO6", "space_group": "R-3c", "property": "refractive index and optical absorption", "method": {"name": "r²SCAN by independent particles, moved to HSE06's gap, without excitons, local fields, phonons or spin–orbit coupling", "program": "dft", "known_error": "We have no test on magnets, and in our tests on 54 other crystals with direct gaps over 1.2 eV, it missed the refractive index measured below the gap by 3% on average."}, "notes": ["The onsets share the error of HSE06's gap. In our one test on a magnet of a 4d or 5d metal HSE06's gap was about 2 eV wider than the measured one, and in 44 magnetic insulators of 3d metals it missed by 0.7 eV on average.", "The remaining notes are on the crystal's structure and ground state.", "r²SCAN can choose the wrong magnetic order, or give one to a crystal that really has none."], "caution": "Some of these results are doubtful; see the notes after them.", "structure": {"cell": {"a": 9.36, "c": 11.048}, "sites": [["Ca", "6a", 0, 0, 0.25], ["Ca", "18e", 0.3591, 0, 0.25], ["Ru", "6b", 0, 0, 0], ["O", "36f", 0.0331, 0.1915, 0.397]], "relaxed_in": "r²SCAN", "starting_structure": "a calculated one from the Alexandria database"}, "values": {"refractive_index_at_long_wavelengths": 2.1, "electronic_permittivity": 4.41, "refractive_index_at_589_nm": 2.24, "birefringence_at_long_wavelengths": 0.026, "birefringence_at_589_nm": 0.006, "abbe_number": null, "onset_of_direct_absorption_at_1_per_μm_eV": 2.13, "onset_above_band_gap_eV": 0.21, "onset_of_direct_absorption_at_10_per_μm_eV": 3.07, "direct_absorption_at_589_nm_per_μm": 0.86, "efficiency_of_an_ideal_solar_cell_0.5_μm_thick_by_direct_absorption_percent": 13.3}, "ground_state": {"method": "r²SCAN", "program": "dft", "energy_above_hull_meV_per_atom": 15, "magnetic_order": "antiferromagnetic"}, "notes_on_the_results": {"notes": ["Every transition is moved up by 1.41 eV, which makes the least direct gap 1.94 eV, as in HSE06. The band gap in HSE06 is 1.92 eV, and without phonons nothing is absorbed between the two.", "The transition across r²SCAN's least direct gap, at Γ, is forbidden or nearly so: its Kane energy 2|p|²/m is under 0.01 eV. The first transition at that point whose mean Kane energy is 1 eV or more lies 2.92 eV higher.", "The polarisations' onsets lie close together: their spread, from where one reaches 1 per μm to where all do, is 0.02 eV.", "Up to 9 eV, the mean ε₂, smoothed, has 6 peaks, of which the lowest in energy and the most prominent are 0.44 at 2.3 eV, 1.9 at 3.2 eV, 2.9 at 4.6 eV and 5.9 at 8.6 eV.", "Light of 589 nm lies above the direct gap, so the index there is the real part of a complex one, which we haven't tested and which can change fast with the wavelength. The mean index rises by 0.0037 from 656 to 486 nm, for an Abbe number of 332.7, which doesn't count, since the crystal absorbs at or near those wavelengths.", "Sunlight (AM1.5G) offers 16.4 mA/cm² above the band gap of 1.92 eV, of which a film 500 nm thick on a mirror, with no reflection at its front, absorbs 9.0. With only the radiative loss of a perfect absorber with that gap, a film's efficiency would be 13.3%. That is as uncertain as the absorption near the edge.", "The shift exceeds the gap that it corrects, so the strength of the absorption near the edge is uncertain. Where that absorption is strong, the index is uncertain too, even at long wavelengths. In a magnet one shift for all transitions is crude, and those within an ion's own shell, which colour many such crystals, are missing.", "HSE06 can hold up moments and open a false gap in a compound of a 4d or 5d metal that is really a metal, as many ruthenates and molybdates are.", "The remaining notes are on the crystal's structure and ground state.", "Without a U, the gap in r²SCAN of a compound with moments on an open d shell can be several times too narrow.", "The ground state leaves out spin–orbit coupling, which is strong on Ru, and can change or remove the moments, and with them the order and any gap."]}, "run_times": {"this_property": ["HSE06 single point (22 atoms, 32 k-points, spin-polarised): 1.7 min on 16 vCPUs (Intel Xeon).", "r²SCAN single point with independent-particle optics, 2 runs (22 atoms, 128 k-points, spin-polarised): 17 s (1 k-point for the optics, 78 empty bands) and 12 min (113 empty bands) on 16 vCPUs (AMD EPYC).", "Together these used 3.6 vCPU-hours."]}}